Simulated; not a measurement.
{"formula": "CaRh2O4", "space_group": "Fd-3m", "property": "refractive index and optical absorption", "method": {"name": "r²SCAN by independent particles, moved to HSE06's gap, without excitons, local fields, phonons or spin–orbit coupling", "program": "dft", "known_error": "In our tests on 54 crystals with direct gaps over 1.2 eV, it missed the refractive index measured below the gap by 3% on average, while Abbe numbers were about a quarter too high, and absorption near the edge was often only half the measured."}, "notes": ["If this gap lies between the filled and the empty d levels of Rh, excitations within that shell can absorb light far below it.", "The onsets share the error of HSE06's gap. In our tests on 13 compounds of Ru, Rh or Os without moments, to which it gave under 2.3 eV, HSE06's gap was always wider than the measured one, by 0.35 eV on average.", "The remaining notes are on the crystal's structure and ground state.", "In our tests on compounds of Rh, Ir, Pd, Pt or Au with oxygen or a halogen, the gap in r²SCAN was typically 30 to 50% narrower than HSE06's, which may itself be too wide."], "structure": {"origin_choice": 2, "cell": {"a": 8.869}, "sites": [["Ca", "8a", 0.125, 0.125, 0.125], ["Rh", "16d", 0.5, 0.5, 0.5], ["O", "32e", 0.2691, 0.2691, 0.2691]], "relaxed_in": "r²SCAN", "starting_structure": "a calculated one from the Open Quantum Materials Database"}, "values": {"refractive_index_at_long_wavelengths": 2.34, "electronic_permittivity": 5.46, "refractive_index_at_589_nm": 2.45, "abbe_number": 15, "onset_of_direct_absorption_at_1_per_μm_eV": 3.42, "onset_above_band_gap_eV": 0.3, "onset_of_direct_absorption_at_10_per_μm_eV": 3.58, "direct_absorption_at_589_nm_per_μm": 0, "efficiency_of_an_ideal_solar_cell_0.5_μm_thick_by_direct_absorption_percent": 1.6}, "ground_state": {"method": "r²SCAN", "program": "dft", "energy_above_hull_meV_per_atom": 67, "magnetic_order": "none"}, "notes_on_the_results": {"notes": ["Every transition is moved up by 1.50 eV, which makes the least direct gap 3.31 eV, as in HSE06. The band gap in HSE06 is 3.12 eV, and without phonons nothing is absorbed between the two.", "The transition across r²SCAN's least direct gap, at X, is forbidden or nearly so: its Kane energy 2|p|²/m is under 0.01 eV. The first transition at that point whose mean Kane energy is 1 eV or more lies 2.51 eV higher.", "Up to 10 eV, the mean ε₂, smoothed by 0.1 eV, has peaks of 5.4 at 4.2 eV, 6.2 at 4.8 eV and 12 at 7.4 eV.", "Sunlight (AM1.5G) offers 1.3 mA/cm² above the band gap of 3.12 eV, of which a film 500 nm thick on a mirror, with no reflection at its front, absorbs 0.6 by direct transitions. With only the radiative loss of a perfect absorber with that gap, a film's efficiency would be 1.6%.", "The remaining notes are on the crystal's structure and ground state.", "The crystal lies 67 meV per atom above another structure of this formula, a measured one (COD 4000544) in space group Pnma."]}, "run_times": {"this_property": ["HSE06 single point with band energies (14 atoms, 4×4×4 k-mesh, bands at 1 k-point): 12 s on 16 vCPUs (AMD EPYC).", "r²SCAN single point with independent-particle optics (14 atoms, 5×5×5 k-mesh, 138 bands, k·p interpolation between the k-points): 34 s on 4 vCPUs (AMD EPYC).", "r²SCAN single point with independent-particle optics (14 atoms, 5×5×5 k-mesh, 1 k-point for the optics, 50 empty bands): 9 s on 4 vCPUs (AMD EPYC).", "Together these used 6.1 vCPU-minutes."]}}